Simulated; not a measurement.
{"formula": "AgIO3", "space_group": "Pbca", "property": "relaxed structure and ground state", "method": {"name": "optB88-vdW", "program": "VASP 6.6.1", "in_general": "The crystal is relaxed with density functional theory in VASP, a plane-wave PAW code, using optB88-vdW, a nonlocal van der Waals functional, with spin. DFT starts from a learned potential's guess (PET-MAD or PET-OMat) where that lies near the starting structure, and from the starting structure too where the guess goes far. A few collinear magnetic orders are tried wherever a moment survives, and the relaxation keeps the starting symmetry unless such an order lowers it. All this is at 0 K, for perfectly ordered crystals, without zero-point energy, spin–orbit coupling or a Hubbard U. VASP gives the energies, forces and stresses, and our own optimiser moves the atoms and the cell, with the stress corrected for the finite cutoff."}, "structure": {"cell": {"a": 5.504, "b": 7.461, "c": 15.173}, "sites": [["Ag", "8c", 0.234, 0.1478, 0.2095], ["I", "8c", 0.2189, 0.6016, 0.92], ["O", "8c", 0.0146, 0.7005, 0.4167], ["O", "8c", 0.0212, 0.5728, 0.0877], ["O", "8c", 0.1816, 0.1032, 0.8033]], "relaxed_in": "optB88-vdW", "starting_structure": "a calculated one from the Materials Project", "before_relaxation": {"space_group": "Pca2_1", "cell": {"a": 15.531, "b": 7.364, "c": 5.798}, "sites": [["Ag", "4a", 0.2039, 0.096, 0], ["Ag", "4a", 0.2084, 0.6339, 0.0308], ["I", "4a", 0.0837, 0.8596, 0.5249], ["I", "4a", 0.0894, 0.3648, 0.4359], ["O", "4a", 0.0824, 0.1827, 0.216], ["O", "4a", 0.0825, 0.5629, 0.2411], ["O", "4a", 0.0895, 0.0592, 0.7165], ["O", "4a", 0.0985, 0.6749, 0.7354], ["O", "4a", 0.1958, 0.867, 0.4099], ["O", "4a", 0.2065, 0.3626, 0.4809]]}}, "values": {"volume_Å3_per_atom": 15.58, "density_g_per_cm3": 6.03, "formation_energy_eV_per_atom": -0.403, "band_gap_eV": 2.23, "least_direct_gap_eV": 2.25, "magnetic_order": "none"}, "notes_on_the_results": {"notes": ["Relaxed AgIO₃: space group Pbca, 40 atoms in the primitive cell, 15.58 Å³ per atom, 6.03 g/cm³", "The crystal began in space group Pca2_1 with 40 atoms in the primitive cell, and ended within 0.03 Å of this higher symmetry.", "Neighbours: Ag has 5 O (4 at 2.35 to 2.40 and 1 at 2.96 Å) and 2 Ag at 3.01 Å [1 more O at 3.09 Å]. I has 3 O (1 at 1.85 and 2 at 1.86 Å) [IO₃ trigonal pyramid]. O1 has 1 I at 1.86 Å and 1 Ag at 2.39 Å (I–O–Ag 120°). O2 has 1 I at 1.86 Å and 1 Ag at 2.35 Å (I–O–Ag 129°). O3 has 1 I at 1.85 Å and 3 Ag (1 at 2.36, 1 at 2.40 and 1 at 2.96 Å).", "The strongest bonds, judged by their lengths, form layers, and the shortest contact between those is I–O at 2.78 Å.", "DFT ends in this structure both from the starting structure and from a learned potential's guess.", "Formation energy: −0.403 eV per atom, from fcc Ag (space group Fm-3m), solid I₂ (space group Cmce) and O₂ molecules.", "Magnetism: no moments survive from a start with parallel spins.", "Band gap (optB88-vdW): 2.23 eV, indirect, from a point near k = (0, 0.25, 0) to Γ. At their nearest, the two edges' k-points lie 0.21 Å⁻¹ apart. The least direct gap is 2.25 eV, at Γ. Here k is in the reciprocal axes of the conventional cell."]}, "run_times": {"this_calculation": ["The learned potential PET-MAD, first guess at the structure, which DFT may not use (40 atoms): 17 s on 4 vCPUs (AMD EPYC).", "VASP, optB88-vdW single point, 2 runs (40 atoms, 8 k-points, spin-polarised, light settings): 3.8 to 4.2 min each on 32 vCPUs (AMD EPYC).", "The learned potential PET-OMat, finite-difference Hessian to precondition DFT's relaxation, 4 runs (40 atoms): 12 to 17 s each on 4 vCPUs (AMD EPYC), summing to 56 s.", "VASP, optB88-vdW relaxation, 4 runs (40 atoms): from 7.1 min (8 k-points, 3 steps) to 28 min (8 k-points, 10 steps) on 32 vCPUs, summing to 68 min.", "VASP, optB88-vdW single point with band energies (40 atoms, 18 k-points, bands at 47 k-points): 11 min on 32 vCPUs (Intel Xeon).", "Together these used 46 vCPU-hours."]}}